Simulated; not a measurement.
{"formula": "Cs2PdPt3O6", "space_group": "R-3m", "property": "band gap", "method": {"name": "HSE06, without phonons or spin–orbit coupling, but for the values that name the coupling", "program": "dft", "known_error": "We have no test on such crystals, and in our tests on nine compounds of Pd, Pt or Ir without moments, none an oxide, fluoride or chloride, HSE06 missed the measured gap by 0.3 eV on average, either way."}, "notes": ["The change that spin–orbit coupling makes to the gap is from HSE06 made self-consistent with it.", "Coordinates of k are in the reciprocal axes of the conventional cell."], "structure": {"cell": {"a": 6.264, "c": 19.402}, "sites": [["Cs", "6c", 0, 0, 0.1791], ["Pd", "3a", 0, 0, 0], ["Pt", "9e", 0.5, 0, 0], ["O", "18h", 0.1652, 0.8348, 0.6174]], "relaxed_in": "r²SCAN", "starting_structure": "a calculated one, made by putting other elements into a structure from the Materials Project or the Crystallography Open Database and relaxing it with the learned potential PET-OMat"}, "values": {"band_gap_eV": 1.13, "gap_type": "indirect", "valence_top_at": "Γ", "conduction_bottom_at": "zone-boundary point k = (0, 0.5, 1)", "least_direct_gap_eV": 1.44, "least_direct_gap_at": "zone-boundary point k = (0, 0.5, 1)", "band_gap_with_spin_orbit_eV": 0.78, "least_direct_gap_with_spin_orbit_eV": 1.31}, "ground_state": {"method": "r²SCAN", "program": "dft", "energy_above_hull_meV_per_atom": 66, "band_gap_eV": 0.31, "band_gap_with_spin_orbit_eV": 0.07, "magnetic_order": "none"}, "run_times": {"this_property": ["HSE06 single point with band energies, 2 runs (12 atoms): 9 s (25 k-points, bands at 1 k-point) and 37 s (108 k-points, bands at 3 k-points) on 16 vCPUs.", "HSE06+SOC single point with band energies (12 atoms, 25 k-points, bands at 1 k-point): 1.7 min on 16 vCPUs (Intel Xeon).", "Together these used 39 vCPU-minutes."]}}